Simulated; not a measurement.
{"formula": "Cs3Ca2PuO6", "space_group": "C2/m", "property": "magnetic ground state among collinear orders", "method": {"name": "r²SCAN+U (U = 1 eV on Pu)", "program": "dft", "known_error": "Our tests don't give its error for the magnetic order of a compound of Np or Pu, and it can choose the wrong order, or give one to a crystal that really has none."}, "notes": ["The moments are spins alone, and a site's is that within a sphere whose radius is about 0.4 of its atom's shortest bond.", "A label such as O1 counts that element's sites, in the structure's order.", "The values with spin–orbit coupling rest on a further run, with no atom moved and the spins started along c. All the others leave it out. A small change in an actinide's spin doesn't show that the coupling matters little.", "The moments on plutonium are the spins alone, without the orbital moment, which opposes the spin and is usually as large or larger. The real moments on plutonium, and their order, may be quite different, or they may vanish.", "The nearest spins form triangles, whose three spins can't all be opposed. So a non-collinear order, which this search leaves out, may be lower."], "caution": "Some of these results are doubtful; see the notes after them.", "structure": {"cell": {"a": 6.159, "b": 10.666, "c": 7.107, "beta": 106.67}, "sites": [["Cs", "2a", 0, 0, 0], ["Cs", "4g", 0, 0.3302, 0], ["Ca", "4h", 0, 0.1665, 0.5], ["Pu", "2d", 0, 0.5, 0.5], ["O", "4i", 0.2546, 0, 0.6698], ["O", "8j", 0.2066, 0.3493, 0.6662]], "relaxed_in": "r²SCAN+U (U = 1 eV on Pu)", "starting_structure": "a calculated one from the Alexandria database"}, "values": {"magnetic_order": "antiferromagnetic", "kind_of_order_is_decided_in_this_method": false, "net_moment_μB_per_formula_unit": 0.0, "site_moments_μB": {"Pu": [2.84, -2.84], "O1": [0.04, -0.04], "O2": [0.04, -0.04]}, "with_spin_orbit": {"sizes_of_spin_moments_μB": {"Pu": 2.65}}, "without_it_on_the_same_k_points": {"sizes_of_spin_moments_μB": {"Pu": 2.84}}, "list_of_orders": [{"order": "the ground state's order (spins opposed in 2/3 of the Pu–Pu pairs at 6.16 Å and all at 7.11 Å)", "energy_meV_per_magnetic_atom": -0.3}, {"order": "spins opposed in 2/3 of the Pu–Pu pairs at 6.16 Å and none at 7.11 Å", "energy_meV_per_magnetic_atom": -0.2}, {"order": "spins opposed in none of the Pu–Pu pairs at 6.16 Å and all at 7.11 Å", "energy_meV_per_magnetic_atom": 0.0}, {"order": "parallel spins", "energy_meV_per_magnetic_atom": 0}]}, "ground_state": {"method": "r²SCAN+U", "program": "dft", "energy_above_hull_meV_per_atom": 22}, "notes_on_the_results": {"notes": ["By their coarse meshes of k-points, the list's energies can be several meV off.", "The lowest orders that were compared lie within 1 meV per magnetic atom of each other, so in this method the crystal would order only below about 10 K, if at all, unless other pairs of spins couple more strongly.", "The magnetic order is undecided, since the lowest states are too close to rank with confidence. One of them has a net moment of 3.0 μB per formula unit, and the values are for another. Spins are opposed in 2/3 of the Pu–Pu pairs at 6.16 Å and in all at 7.11 Å. With its spins parallel, the net moment is 3.00 μB per formula unit, which counts the spin outside the spheres too.", "This is the lowest state found from seven collinear starts. The list's distances and energies, per Pu, are from rougher runs with fewer k-points, on the structure relaxed from parallel spins. With the full k-points, and relaxed only where that promised a gain, this state lies 0.3 meV per Pu below parallel spins. Relaxing this order promised next to no gain, so its structure is the one to which the parallel start relaxed. The gap depends on the order: in r²SCAN+U and on the same k-points, another state, with a net moment of 3.0 μB per formula unit, has a gap that is 0.09 eV narrower. The list leaves out the state without moments, which lies at +2248.", "The electrons with a U may settle in several states, and this is the lowest that a search found in this cell. A run that starts from free atoms' orbitals, with high parallel spins, ends instead in another insulating state. That lies 12 meV per atom above the lowest state that a search of the orbitals finds, with both on a starting guess that a learned potential had relaxed and DFT hadn't."]}}